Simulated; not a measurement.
{"subject": "A step of wet etching: the Si–O bond of Si(OH)F₂–OSiH₃, attacked in water by water, helped by F⁻, with 3 further water molecules", "context": "The cluster is a free molecule that stands for one site of SiO₂, with no lattice to hold it. The etchant is met in ammonium fluoride. Clusters and etchants are crossed systematically, so this needn't be a workable etch, and one step's rate isn't a film's etch rate.", "cluster_smiles": "O[Si:1](F)(F)[O:2][SiH3]", "etchant_smiles": "[OH2:3].[F-]", "numbered_atoms": "1 is the centre, 2 leaves it, and 3 or an atom like it attacks. Protons on N, O, S and halogens are free to move, so the names are of the starting forms.", "total_charge": -1, "method": {"search": "A learned potential (OrbMol-v2), with a correction for the solvent that we fitted to DFT, searched at random for the complexes, intermediates and saddles, with protons passing directly or by way of the other molecules. It kept only paths on which the named etchant breaks the named bond, though a water may bind the centre too, and which leave the cluster's other bonds whole. So an attack by another of the molecules, on another bond or on a capping group may be faster. Most of that search ran on a quicker network that we taught to copy the potential, which then refined the lowest. All structures are closed shells, so no path by way of radicals, or of the solid's own electrons and holes, was searched.", "structures_and_vibrations": "B3LYP-D4 in PySCF, in a C-PCM continuum of water with SMD's radii (but at least 2 Å for metals), then converged the lowest candidates, followed each saddle downhill to both its ends by relaxations in short steps, and gave the vibrations, by differences of its forces. Its basis is def2-SVP on H to F, and def2-TZVP on heavier atoms without the main groups' f functions, with diffuse functions on N, chalcogens and halogens. Every structure, vibration and energy here is from DFT or beyond. ", "energies": "Final energies are single points by PySCF, in the def2-TZVPD basis with density fitting, in SMD's continuum of water at 25 °C, with SMD18's radii for Br and I and at least 2 Å for each metal. Elements past Kr have def2's scalar-relativistic core potentials, and there is no other relativity, no spin–orbit coupling and no counterpoise correction. The second continuum is C-PCM, with 1.2 times the van der Waals radii (1.32 Å for H, and at least 2.4 Å for metals) and no surface tensions. The values in a vacuum are on the same structures. There most ions with two or more negative charges don't bind their last electrons, which only the basis holds in. CCSD(T) is a composite estimate of its basis limit in a vacuum, with ωB97M-V's solvation energy added: Hartree–Fock in quadruple zeta, MP2's correlation extrapolated from triple and quadruple zeta (both by PySCF), and Psi4's DLPNO-CCSD(T) less its local MP2 in triple zeta, with its normal cut-offs, but for a tight one on pairs and looser ones on triples. The bases are jun-cc-pV(n+d)Z for H, B to F and Al to Cl, cc-pwCVnZ for the d block, and aug-cc-pwCVnZ less its highest diffuse shell for the heavier p block, with core potentials from Cu on. The d block's outer cores and the heavier p block's d shells are correlated, and other cores are frozen. On 14 small reactions of ours, the local approximation was 0.014 eV (0.6% of their mean size) from canonical CCSD(T) on average, and at most 0.04 eV (3%), and bound every complex a little too weakly.", "charges_and_bond_orders": "Charges, Wiberg's bond orders (both in intrinsic atomic orbitals) and frontier levels are ωB97M-V's in SMD. Atoms are numbered by their lines in that point's own structure, and angles are in degrees.", "free_energies": "A free energy adds to each method's energy the zero-point and thermal terms of a rigid rotor and harmonic oscillator, with Grimme's free-rotor entropy for soft modes, at 1 mol/L. Each state is the lowest arrangement that was found for it, with no symmetry number or entropy of conformers, so values are for one bond. Changes of conformer and of hydrogen bonds, the moves of protons away from an intermediate's centre or within the reactants' and products' complexes, and a metal's uptake of water are all taken to be fast.", "barriers_and_rates": "The barrier is the largest rise in free energy along the path, from the separate reactants, their complex, or any intermediate that is reached before that rise's top. B3LYP-D4, with estimated thermal terms, judges which minima off the path are so reached. But where such a minimum seemed deep enough to raise the barrier, and its way in lay within about 30 kJ/mol of that top, ωB97M-V at 25 °C settles it for all methods. Every method's barrier is along the path that is lowest by ωB97M-V, which needn't be its own lowest. Rates are Eyring's, with no tunnelling or recrossing. The continuum is that of pure water at 25 °C at every temperature, which is a rough stand-in for a hot or concentrated bath, and its own entropy is counted in the energy. Bringing molecules together costs a gas's entropy here, so a barrier from the separate reactants probably grows too fast with temperature, by roughly 15 kJ/mol in 100 K, and these rates give no reliable activation energy."}, "known_errors": "These calculations missed their check against measurements, in every method. On 31 measured rates of molecules in water, ωB97M-V's barriers are 13 kJ/mol (17%) off on average, which is over a hundredfold in rate. It orders 49 of 53 clearly different pairs of molecules' rates rightly, but its differences are about as far off as the measured ones are large. Against 19 etch rates of Si, Ge and their compounds, each taken as one site's barrier, it's 27 kJ/mol (30%) off, and orders only 16 of 21 clear pairs rightly, so it doesn't predict selectivities. Its 22 activation energies are 30 kJ/mol (51%) too low on average. No molecule tested an oxidation, fluoride's attack on Si, or any bond of Si or Ge but Si–O, and nothing tested HfO₂, ZrO₂, a low-k film or any III–V compound but AlN. For Si–O bonds, ωB97M-V's barriers are 13 kJ/mol (19%) too high on average for four methylsiloxanes with H₃O⁺ and OH⁻, but 30 (30%) too low against six etch rates of silica. Water's own path also runs in such a bath, so a barrier above water's doesn't mean that this etchant slows the step. In our own tests, three new searches in place of the one, with an earlier and less thorough way of following them up, moved 102 barriers by 4 kJ/mol (6%) on average, 13 of them by over 10, and by at most 26. Converging and vibrating the structures again in a triple-zeta basis on every atom moved 21 smaller cases' barriers by 1.2 kJ/mol (1.4%) on average, and by at most 4. The forces leave out the grid's response. Adding it, on a finer grid, moved 34 structures' free energies by 0.3 kJ/mol on average (0.4% of a typical barrier), and by at most 3.", "separate_reactants": {"about": "The zero of every level is the cluster alone at 1 mol/L, and the etchant together with its waters at 1 mol/L, each in the continuum. The etchant's waters are arranged as in a further search, for forms with fewer hydrogen bonds, whose softer vibrations lower the free energy. ", "cluster": {"centre": "Si2", "centre's_charge": 2.09, "centre's_neighbours": [{"atoms": "Si2–O5", "group": "O(Si), which leaves", "length_ang": 1.585, "bond_order": 0.78, "charge": -1.02, "hydrogen_bonds_accepted": 0}, {"atoms": "Si2–O1", "group": "OH", "length_ang": 1.609, "bond_order": 0.79, "charge": -0.91, "hydrogen_bonds_accepted": 0, "angle_from_the_leaving_atom": 111}, {"atoms": "Si2–F3", "group": "F", "length_ang": 1.598, "bond_order": 0.64, "charge": -0.58, "hydrogen_bonds_accepted": 0, "angle_from_the_leaving_atom": 110}, {"atoms": "Si2–F4", "group": "F", "length_ang": 1.598, "bond_order": 0.64, "charge": -0.58, "hydrogen_bonds_accepted": 0, "angle_from_the_leaving_atom": 110}], "highest_filled_eV": -11.554, "lowest_empty_eV": 0.622, "imaginary_modes_counted_as_real_per_cm": ["61i"]}, "etchant_with_its_waters": {"molecules": "F⁻ + 4 H₂O", "highest_filled_eV": -11.175, "imaginary_modes_counted_as_real_per_cm": ["52i", "10i"]}}, "mechanism": "associative: the centre takes a new group, and the bond breaks afterwards", "lowest_path_found": [{"point": "the reactants' complex", "molecules": "Si₂H₄O₂F₂ + F⁻ + 4 H₂O", "free_energy_at_25_C_kJ_per_mol": {"ωB97M-V": 27.5, "PBE0-D3(BJ)": 23.2, "r²SCAN-D4": 18.2, "LC-ωPBE-D3(BJ)": 31.5, "CCSD(T)": 32.9, "ωB97M-V in C-PCM": 22.1}, "energy_without_thermal_terms_by_ωB97M-V_kJ_per_mol": -53.2, "centre": "Si2", "centre's_charge": 2.05, "centre's_neighbours": [{"atoms": "Si2–O5", "group": "O(Si), which leaves", "length_ang": 1.597, "bond_order": 0.76, "charge": -1.02, "hydrogen_bonds_accepted": 0}, {"atoms": "Si2–O1", "group": "OH", "length_ang": 1.59, "bond_order": 0.85, "charge": -0.95, "hydrogen_bonds_accepted": 1, "angle_from_the_leaving_atom": 116}, {"atoms": "Si2–F3", "group": "F", "length_ang": 1.605, "bond_order": 0.63, "charge": -0.58, "hydrogen_bonds_accepted": 0, "angle_from_the_leaving_atom": 108}, {"atoms": "Si2–F4", "group": "F", "length_ang": 1.604, "bond_order": 0.63, "charge": -0.58, "hydrogen_bonds_accepted": 0, "angle_from_the_leaving_atom": 110}]}, {"point": "saddle 1", "what": "Between the two ends of its descents, Si2–O9 forms and H19 moves from O9 to F8.", "unstable_mode_per_cm": "157i", "that_mode_mostly_changes": ["Si2–O9"], "free_energy_at_25_C_kJ_per_mol": {"ωB97M-V": 58.3, "PBE0-D3(BJ)": 57.3, "r²SCAN-D4": 49.3, "LC-ωPBE-D3(BJ)": 63.2, "CCSD(T)": 68.6, "ωB97M-V in C-PCM": 47.4}, "energy_without_thermal_terms_by_ωB97M-V_kJ_per_mol": -27.9, "centre": "Si2", "centre's_charge": 1.99, "centre's_neighbours": [{"atoms": "Si2–O5", "group": "O(Si), which leaves", "length_ang": 1.623, "bond_order": 0.72, "charge": -1.02, "hydrogen_bonds_accepted": 0}, {"atoms": "Si2–O1", "group": "OH", "length_ang": 1.615, "bond_order": 0.81, "charge": -0.94, "hydrogen_bonds_accepted": 0, "angle_from_the_leaving_atom": 122}, {"atoms": "Si2–F3", "group": "F", "length_ang": 1.621, "bond_order": 0.61, "charge": -0.59, "hydrogen_bonds_accepted": 0, "angle_from_the_leaving_atom": 115}, {"atoms": "Si2–F4", "group": "F", "length_ang": 1.652, "bond_order": 0.56, "charge": -0.62, "hydrogen_bonds_accepted": 0, "angle_from_the_leaving_atom": 98}, {"atoms": "Si2–O9", "group": "OH₂", "length_ang": 2.195, "bond_order": 0.25, "charge": -0.73, "hydrogen_bonds_accepted": 1, "angle_from_the_leaving_atom": 87}], "other_changing_bonds": [{"atoms": "F8–H19", "length_ang": 1.376, "bond_order": 0.23}, {"atoms": "O9–H19", "length_ang": 1.053, "bond_order": 0.61}]}, {"point": "intermediate 1", "what": "an adduct", "molecules": "Si₂H₅O₃F₂⁻ + HF + 3 H₂O", "free_energy_at_25_C_kJ_per_mol": {"ωB97M-V": 22.5, "PBE0-D3(BJ)": 22.4, "r²SCAN-D4": 14.0, "LC-ωPBE-D3(BJ)": 26.2, "CCSD(T)": 33.3, "ωB97M-V in C-PCM": 14.8}, "energy_without_thermal_terms_by_ωB97M-V_kJ_per_mol": -65.8, "centre": "Si2", "centre's_charge": 1.94, "centre's_neighbours": [{"atoms": "Si2–O5", "group": "O(Si), which leaves", "length_ang": 1.688, "bond_order": 0.63, "charge": -1.01, "hydrogen_bonds_accepted": 1}, {"atoms": "Si2–O1", "group": "OH", "length_ang": 1.674, "bond_order": 0.72, "charge": -0.92, "hydrogen_bonds_accepted": 0, "angle_from_the_leaving_atom": 120}, {"atoms": "Si2–F3", "group": "F", "length_ang": 1.697, "bond_order": 0.49, "charge": -0.66, "hydrogen_bonds_accepted": 0, "angle_from_the_leaving_atom": 91}, {"atoms": "Si2–F4", "group": "F", "length_ang": 1.747, "bond_order": 0.46, "charge": -0.65, "hydrogen_bonds_accepted": 0, "angle_from_the_leaving_atom": 90}, {"atoms": "Si2–O7", "group": "OH", "length_ang": 1.676, "bond_order": 0.69, "charge": -0.89, "hydrogen_bonds_accepted": 1, "angle_from_the_leaving_atom": 117}]}, {"point": "saddle 2", "what": "Between the two ends of its descents, Si2–O5 breaks and H18 moves from F8 to O5.", "unstable_mode_per_cm": "147i", "that_mode_mostly_changes": ["Si2–O5"], "free_energy_at_25_C_kJ_per_mol": {"ωB97M-V": 49.0, "PBE0-D3(BJ)": 50.2, "r²SCAN-D4": 40.6, "LC-ωPBE-D3(BJ)": 54.9, "CCSD(T)": 60.2, "ωB97M-V in C-PCM": 43.2}, "energy_without_thermal_terms_by_ωB97M-V_kJ_per_mol": -37.5, "centre": "Si2", "centre's_charge": 1.99, "centre's_neighbours": [{"atoms": "Si2–O5", "group": "OH(Si), which leaves", "length_ang": 2.208, "bond_order": 0.24, "charge": -0.89, "hydrogen_bonds_accepted": 0}, {"atoms": "Si2–O1", "group": "OH", "length_ang": 1.637, "bond_order": 0.76, "charge": -0.91, "hydrogen_bonds_accepted": 0, "angle_from_the_leaving_atom": 84}, {"atoms": "Si2–F3", "group": "F", "length_ang": 1.642, "bond_order": 0.57, "charge": -0.62, "hydrogen_bonds_accepted": 0, "angle_from_the_leaving_atom": 176}, {"atoms": "Si2–F4", "group": "F", "length_ang": 1.62, "bond_order": 0.6, "charge": -0.58, "hydrogen_bonds_accepted": 0, "angle_from_the_leaving_atom": 81}, {"atoms": "Si2–O7", "group": "OH", "length_ang": 1.622, "bond_order": 0.78, "charge": -0.92, "hydrogen_bonds_accepted": 1, "angle_from_the_leaving_atom": 86}], "other_changing_bonds": [{"atoms": "O5–H18", "length_ang": 1.046, "bond_order": 0.61}, {"atoms": "F8–H18", "length_ang": 1.392, "bond_order": 0.22}]}, {"point": "the products' complex", "molecules": "SiH₂O₂F₂ + SiH₄O + F⁻ + 3 H₂O", "free_energy_at_25_C_kJ_per_mol": {"ωB97M-V": 24.7, "PBE0-D3(BJ)": 14.7, "r²SCAN-D4": 9.8, "LC-ωPBE-D3(BJ)": 27.3, "CCSD(T)": 32.6, "ωB97M-V in C-PCM": 14.9}, "energy_without_thermal_terms_by_ωB97M-V_kJ_per_mol": -57.6, "centre": "Si2", "centre's_charge": 2.04, "centre's_neighbours": [{"atoms": "Si2–O5", "group": "OH(Si), which leaves", "length_ang": 3.984, "bond_order": 0, "charge": -0.92, "hydrogen_bonds_accepted": 1}, {"atoms": "Si2–O1", "group": "OH", "length_ang": 1.599, "bond_order": 0.83, "charge": -0.96, "hydrogen_bonds_accepted": 0}, {"atoms": "Si2–F3", "group": "F", "length_ang": 1.604, "bond_order": 0.62, "charge": -0.59, "hydrogen_bonds_accepted": 0}, {"atoms": "Si2–F4", "group": "F", "length_ang": 1.611, "bond_order": 0.61, "charge": -0.58, "hydrogen_bonds_accepted": 0}, {"atoms": "Si2–O7", "group": "OH", "length_ang": 1.602, "bond_order": 0.83, "charge": -0.95, "hydrogen_bonds_accepted": 0}]}], "barrier": {"at_25_C_kJ_per_mol": {"ωB97M-V": 61.1, "PBE0-D3(BJ)": 57.3, "r²SCAN-D4": 56.5, "LC-ωPBE-D3(BJ)": 63.2, "CCSD(T)": 68.6, "ωB97M-V in C-PCM": 56.3}, "range_over_the_methods_kJ_per_mol": 12.3, "that_range_as_percent_of_ωB97M-V's_barrier": 20, "by_ωB97M-V_it_runs": "from intermediate 2, a side well that is reached more easily than that top, to saddle 1", "its_parts_by_ωB97M-V_kJ_per_mol": {"energy_in_a_vacuum": 83.5, "the_continuum": -18.2, "zero_point_energy": -4.6, "thermal_enthalpy": -2.2, "minus_T_times_entropy": 2.6}, "the_same_rise_by_the_structures'_B3LYP-D4_kJ_per_mol": 45.9}, "rates": [{"celsius": 25, "barrier_by_ωB97M-V_kJ_per_mol": 61.1, "log10_of_the_rate_per_second_with_1_mol_per_L_of_etchant": {"ωB97M-V": 2.1, "PBE0-D3(BJ)": 2.8, "r²SCAN-D4": 2.9, "LC-ωPBE-D3(BJ)": 1.7, "CCSD(T)": 0.8, "ωB97M-V in C-PCM": 2.9}, "log10_of_the_dilute_rate_constant_from_the_separate_reactants_by_ωB97M-V_L_per_mol_s": 2.6}, {"celsius": 80, "barrier_by_ωB97M-V_kJ_per_mol": 71.9, "log10_of_the_rate_per_second_with_1_mol_per_L_of_etchant": {"ωB97M-V": 2.2, "PBE0-D3(BJ)": 2.4, "r²SCAN-D4": 3.6, "LC-ωPBE-D3(BJ)": 1.5, "CCSD(T)": 0.7, "ωB97M-V in C-PCM": 3.8}}], "other_minima": [{"point": "intermediate 2", "what": "an adduct", "molecules": "Si₂H₄O₂F₃⁻ + 4 H₂O", "free_energy_at_25_C_kJ_per_mol": {"ωB97M-V": -2.8, "PBE0-D3(BJ)": 1.3, "r²SCAN-D4": -7.1, "LC-ωPBE-D3(BJ)": 5.2, "CCSD(T)": 4.7, "ωB97M-V in C-PCM": -8.9}, "energy_without_thermal_terms_by_ωB97M-V_kJ_per_mol": -93.2, "centre": "Si2", "centre's_charge": 1.99, "centre's_neighbours": [{"atoms": "Si2–O5", "group": "O(Si), which leaves", "length_ang": 1.661, "bond_order": 0.67, "charge": -1.03, "hydrogen_bonds_accepted": 0}, {"atoms": "Si2–O1", "group": "OH", "length_ang": 1.664, "bond_order": 0.71, "charge": -0.9, "hydrogen_bonds_accepted": 1, "angle_from_the_leaving_atom": 121}, {"atoms": "Si2–F3", "group": "F", "length_ang": 1.725, "bond_order": 0.48, "charge": -0.63, "hydrogen_bonds_accepted": 1, "angle_from_the_leaving_atom": 90}, {"atoms": "Si2–F4", "group": "F", "length_ang": 1.643, "bond_order": 0.59, "charge": -0.6, "hydrogen_bonds_accepted": 0, "angle_from_the_leaving_atom": 118}, {"atoms": "Si2–F8", "group": "F", "length_ang": 1.711, "bond_order": 0.49, "charge": -0.65, "hydrogen_bonds_accepted": 0, "angle_from_the_leaving_atom": 92}]}], "ways_into_side_wells": [{"from": "the reactants' complex", "to": "intermediate 2", "point": "saddle 3", "what": "Between the two ends of its descents, Si2–F8 forms.", "unstable_mode_per_cm": "92i", "that_mode_mostly_changes": ["Si2–F8"], "free_energy_at_25_C_kJ_per_mol": {"ωB97M-V": 25.3, "PBE0-D3(BJ)": 31.5, "r²SCAN-D4": 19.3, "LC-ωPBE-D3(BJ)": 35.7, "CCSD(T)": 34.9, "ωB97M-V in C-PCM": 25.6}, "energy_without_thermal_terms_by_ωB97M-V_kJ_per_mol": -58.3, "note": "By ωB97M-V, with the thermal terms, it lies under a neighbouring minimum, and so is no barrier from that side.", "centre": "Si2", "centre's_charge": 2.02, "centre's_neighbours": [{"atoms": "Si2–O5", "group": "O(Si), which leaves", "length_ang": 1.615, "bond_order": 0.74, "charge": -1.02, "hydrogen_bonds_accepted": 0}, {"atoms": "Si2–O1", "group": "OH", "length_ang": 1.607, "bond_order": 0.82, "charge": -0.93, "hydrogen_bonds_accepted": 0, "angle_from_the_leaving_atom": 121}, {"atoms": "Si2–F3", "group": "F", "length_ang": 1.631, "bond_order": 0.58, "charge": -0.61, "hydrogen_bonds_accepted": 0, "angle_from_the_leaving_atom": 100}, {"atoms": "Si2–F4", "group": "F", "length_ang": 1.609, "bond_order": 0.62, "charge": -0.58, "hydrogen_bonds_accepted": 0, "angle_from_the_leaving_atom": 114}, {"atoms": "Si2–F8", "group": "F", "length_ang": 2.366, "bond_order": 0.16, "charge": -0.63, "hydrogen_bonds_accepted": 3, "angle_from_the_leaving_atom": 80}]}], "net_reaction": {"about": "That bond's reaction with the neutral reagent, between separate molecules in the continuum with no explicit water, each at 1 mol/L but for water, which is pure. Against eight measured equilibria, ωB97M-V's net reactions are 28 kJ/mol (109%) too favourable for the four in which HF replaces a borate's OH, and 6 (47%) off on average for the rest.", "smiles": "O + O[Si](F)(F)O[SiH3] >> O[SiH3] + O[Si](O)(F)F", "free_energy_at_25_C_kJ_per_mol": {"ωB97M-V": 1.2, "PBE0-D3(BJ)": 1.5, "r²SCAN-D4": 0.1, "LC-ωPBE-D3(BJ)": 3.1, "CCSD(T)": 3.9, "ωB97M-V in C-PCM": 1.9}, "energy_without_thermal_terms_by_ωB97M-V_kJ_per_mol": 16.8}, "other_saddles_or_held_points": {"about": "These are the structures' own B3LYP-D4 energies, with no thermal terms, above the reactants' complex. None is on the paths above.", "list": [{"between": ["the reactants' complex", "an adduct"], "is_a_saddle": true, "energy_kJ_per_mol": 11.5, "changing_bonds_ang": ["Si–O 2.28"]}, {"between": ["the products' complex", "an adduct"], "is_a_saddle": true, "energy_kJ_per_mol": 22.0, "changing_bonds_ang": ["Si–O 2.18"]}, {"between": ["intermediate 1", "an adduct"], "is_a_saddle": true, "energy_kJ_per_mol": 43.0, "changing_bonds_ang": ["Si–O 2.46", "F–H 1.41", "O–H 1.04"]}, {"between": ["an adduct", "an adduct"], "is_a_saddle": true, "energy_kJ_per_mol": 46.7, "changing_bonds_ang": ["Si–O 2.62"]}]}, "starts_in_the_search": 9463, "series": ["Si–OSiH₃, with OH or F on the centre, in which what changes is the number of F groups on the centre", "Si(OH)F₂–OSiH₃ with each etchant"], "structures_ang": {"the separate cluster": ["O -1.799 0.250 1.042", "Si -0.204 0.268 1.256", "F 0.288 1.692 1.790", "F 0.234 -0.749 2.408", "O 0.548 -0.094 -0.092", "Si 0.784 -0.392 -1.704", "H -2.414 0.453 1.764", "H -0.520 -0.711 -2.328", "H 1.712 -1.537 -1.819", "H 1.371 0.819 -2.318"], "the reactants' complex": ["O -1.275 -0.360 -1.372", "Si -1.611 1.158 -1.045", "F -2.358 1.845 -2.289", "F -2.715 1.215 0.117", "O -0.365 2.075 -0.649", "Si 0.430 3.212 0.250", "O 2.192 -0.253 0.459", "F 0.945 -1.283 -1.614", "O -0.061 -0.154 2.138", "O 0.630 -3.516 -0.232", "O -1.590 -2.183 0.833", "H -0.297 -0.739 -1.497", "H 0.318 4.519 -0.437", "H -0.176 3.288 1.597", "H 1.850 2.808 0.342", "H 2.543 0.618 0.221", "H 1.773 -0.601 -0.370", "H -0.621 -0.862 1.752", "H 0.740 -0.148 1.568", "H 1.373 -3.571 0.388", "H 0.814 -2.709 -0.780", "H -1.701 -1.598 0.058", "H -0.838 -2.759 0.562"], "saddle 1": ["O 1.425 0.696 -1.039", "Si 0.258 0.160 -2.019", "F 0.163 -1.416 -2.388", "F 1.004 0.558 -3.437", "O -1.115 0.993 -2.253", "Si -2.478 1.719 -1.690", "O 2.482 -0.972 2.708", "F -1.257 0.802 1.650", "O -0.677 -0.652 -0.206", "O 1.223 -2.430 0.772", "O 1.286 1.261 1.540", "H 1.328 0.839 -0.051", "H -2.124 2.807 -0.750", "H -3.352 0.734 -1.012", "H -3.190 2.286 -2.859", "H 2.028 -1.580 2.072", "H 2.109 -1.189 3.575", "H -1.447 -1.202 -0.417", "H -0.967 -0.024 0.588", "H 0.754 -3.228 1.056", "H 0.520 -1.823 0.438", "H 0.308 1.137 1.695", "H 1.720 0.524 2.028"], "intermediate 1": ["O 0.158 -0.939 -3.191", "Si 0.201 -0.463 -1.586", "F 1.690 0.298 -1.876", "F -1.334 -1.251 -1.310", "O -0.480 1.012 -1.126", "Si -2.053 1.414 -0.810", "O 0.913 -1.378 -0.377", "F 0.603 -0.745 3.310", "O -0.601 -2.573 1.614", "O 1.207 2.434 0.583", "O 2.045 0.055 1.589", "H -0.632 -1.452 -3.412", "H -2.566 0.740 0.407", "H -2.936 1.112 -1.962", "H -2.062 2.879 -0.575", "H 0.289 -1.887 0.192", "H 1.746 -0.496 0.813", "H -0.270 -1.955 2.300", "H -1.547 -2.373 1.537", "H 1.901 2.926 0.118", "H 0.671 2.012 -0.127", "H 1.811 0.983 1.321", "H 1.247 -0.353 2.570"], "saddle 2": ["O -1.999 -2.073 0.547", "Si -2.121 -0.451 0.731", "F -3.761 -0.416 0.694", "F -1.964 0.125 2.237", "O 0.075 -0.556 0.935", "Si 0.986 0.011 2.205", "O -1.849 0.598 -0.476", "F 1.225 -1.418 -1.036", "O 0.257 2.194 -0.710", "O 2.495 0.815 -1.426", "O -0.750 -0.933 -2.772", "H -1.107 -2.445 0.603", "H 0.706 1.445 2.444", "H 0.679 -0.760 3.433", "H 2.415 -0.166 1.852", "H -1.002 1.126 -0.534", "H 2.091 -0.086 -1.295", "H 0.575 -0.931 0.095", "H 0.070 2.833 -1.413", "H 3.184 0.887 -0.749", "H 1.100 1.746 -0.983", "H -1.315 -0.389 -2.196", "H 0.011 -1.156 -2.184"], "the products' complex": ["O -1.335 -1.877 -0.376", "Si -2.277 -0.607 -0.137", "F -3.769 -1.168 0.042", "F -1.946 0.073 1.285", "O 1.402 -0.154 1.323", "Si 1.016 -0.783 2.802", "O -2.347 0.520 -1.273", "F 1.117 -1.643 -0.696", "O -0.230 1.827 -1.954", "O 1.488 -0.137 -2.793", "O 0.709 2.378 0.568", "H -0.328 -1.794 -0.530", "H 0.428 0.306 3.616", "H 0.051 -1.902 2.670", "H 2.233 -1.288 3.491", "H -1.515 1.036 -1.561", "H 1.366 -0.761 -2.027", "H 1.338 -0.752 0.511", "H 0.142 2.082 -1.073", "H 1.157 -0.617 -3.567", "H 0.402 1.153 -2.311", "H -0.052 2.636 1.109", "H 0.948 1.471 0.880"], "intermediate 2": ["O 0.361 -1.788 0.134", "Si 0.379 -0.951 1.572", "F -1.344 -0.926 1.649", "F 0.375 -1.755 3.005", "O 0.401 0.710 1.600", "Si 1.591 1.846 1.540", "O -2.641 0.314 -0.464", "F 2.089 -1.026 1.574", "O 1.356 -0.267 -1.935", "O -2.006 -2.264 -1.200", "O -0.645 1.616 -1.853", "H -2.237 0.042 0.384", "H 2.461 1.783 2.740", "H 2.427 1.703 0.323", "H 0.921 3.169 1.505", "H -1.802 -2.345 -2.144", "H -1.932 0.826 -0.925", "H 1.087 -0.862 -1.194", "H 2.207 0.106 -1.658", "H -2.342 -1.342 -1.086", "H -0.520 -1.991 -0.265", "H -0.305 2.415 -1.422", "H 0.120 0.988 -1.880"], "saddle 3": ["O -1.254 -1.046 1.619", "Si -0.518 0.350 1.928", "F -0.881 0.501 3.511", "F -1.250 1.685 1.407", "O 1.092 0.456 1.999", "Si 2.484 0.334 1.115", "O 0.699 -1.791 -1.749", "F -0.016 0.335 -0.384", "O -2.360 0.291 -1.633", "O -1.825 -2.297 -0.685", "O 0.470 2.736 -1.396", "H -1.378 -1.458 0.720", "H 3.590 0.373 2.101", "H 2.632 1.475 0.186", "H 2.541 -0.949 0.380", "H 1.454 -2.206 -1.306", "H 0.529 -0.958 -1.235", "H -1.497 0.403 -1.161", "H -3.001 0.787 -1.102", "H -2.238 -1.513 -1.110", "H -0.944 -2.346 -1.121", "H 0.321 1.843 -0.999", "H 1.349 2.994 -1.085"]}, "run_times": ["search by a learned potential (OrbMol-v2) plus a model of solvation, 3 runs (13 to 23 atoms): 159 to 1,224 s each on 16 vCPUs (AMD EPYC, Intel Xeon).", "convergence of saddles, with the descents to their ends, by B3LYP-D4 in C-PCM water, in PySCF, 12 runs (23 atoms): 56 to 1,777 s each on 8 vCPUs (AMD EPYC, Intel Xeon).", "relaxation of the lowest candidates by B3LYP-D4 in C-PCM water, in PySCF, 4 runs (23 atoms): 281 to 342 s each on 8 vCPUs (AMD EPYC).", "vibrations by B3LYP-D4 in C-PCM water, in PySCF, 7 runs (23 atoms): 368 to 876 s each on 16 vCPUs (AMD EPYC, Intel Xeon).", "def2-TZVPD single points in PySCF, in four functionals in SMD water, and in ωB97M-V also in C-PCM and a vacuum, 15 runs (3 to 23 atoms): 18 to 858 s each on 4 vCPUs (AMD EPYC, Intel Xeon).", "search by a learned potential (OrbMol-v2) plus a model of solvation, 4 runs (3 to 10 atoms): 10 to 237 s each on 4 vCPUs (AMD EPYC, Intel Xeon).", "relaxation of the lowest candidates by B3LYP-D4 in C-PCM water, in PySCF, 5 runs (3 to 13 atoms): 17 to 294 s each on 4 vCPUs (AMD EPYC).", "vibrations by B3LYP-D4 in C-PCM water, in PySCF, 5 runs (3 to 13 atoms): 7 to 176 s each on 4 vCPUs (AMD EPYC, Intel Xeon)."]}